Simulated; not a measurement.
{"formula": "K2TlGdI6", "space_group": "C2", "property": "band gap", "method": {"name": "HSE06, without phonons or spin–orbit coupling, but for the values that name the coupling", "program": "dft", "known_error": "In our tests on ten halides of Tl or Pb, HSE06 without spin–orbit coupling missed the measured gap by 0.3 eV on average, either way."}, "notes": ["The least direct gap is taken within one spin.", "HSE06's band edges were sought on its k-mesh, at points where the ground state's bands lie at or near their edges, and where its own levels pointed to a narrower gap. So a place that symmetry doesn't fix is usually taken from those bands, and is only rough.", "That is with the moments along c, and is only an estimate, since a magnet's band edges may be other states in the two methods.", "Coordinates of k are in the reciprocal axes of the conventional cell.", "The remaining notes are on the crystal's structure and ground state.", "r²SCAN+rVV10 can choose the wrong magnetic order, or give one to a crystal that really has none."], "caution": "The crystal's structure or ground state is in some doubt; see the notes after the results.", "structure": {"cell": {"a": 8.471, "b": 14.512, "c": 8.024, "beta": 111.75}, "sites": [["K", "2a", 0, 0, 0], ["K", "2a", 0, 0.3334, 0], ["Tl", "2b", 0, 0.8435, 0.5], ["Gd", "2a", 0, 0.665, 0], ["I", "4c", 0.2112, 0.6651, 0.7604], ["I", "4c", 0.2363, 0.813, 0.2398], ["I", "4c", 0.2326, 0.5185, 0.2441]], "relaxed_in": "r²SCAN+rVV10", "starting_structure": "a calculated one, made by putting other elements into a structure from the Materials Project or the Crystallography Open Database and relaxing it with the learned potential PET-OMat"}, "values": {"band_gap_eV": 3.93, "gap_type": "indirect", "valence_top_at": "near k = (0.37, 0, 0.21)", "conduction_bottom_at": "zone-boundary point k = (0, 1, 0)", "least_direct_gap_eV": 3.99, "least_direct_gap_at": "zone-boundary point k = (0, 1, 0)", "band_gap_with_spin_orbit_eV": 3.56}, "ground_state": {"method": "r²SCAN+rVV10", "program": "dft", "energy_above_hull_meV_per_atom": 43, "band_gap_eV": 2.53, "band_gap_with_spin_orbit_eV": 2.17, "magnetic_order": "ferromagnetic", "kind_of_order_is_decided_in_this_method": false}, "notes_on_the_results": {"notes": ["Both edges belong to the majority spin.", "The gap with spin–orbit coupling is HSE06's, less the 0.37 eV that the coupling takes from the gap in r²SCAN+rVV10 on this structure.", "The remaining notes are on the crystal's structure and ground state.", "The magnetic order is undecided, since the lowest states are too close to rank with confidence. The spins lie 8.0 Å or more apart and hardly couple, so they would be paramagnetic at all but the lowest temperatures."]}, "run_times": {"this_property": ["HSE06 single point with band energies (10 atoms, 3×3×3 k-mesh, bands at 7 k-points, spin-polarised): 2.3 min on 16 vCPUs (Intel Xeon)."]}}